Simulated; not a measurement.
{"formula": "La3RuI3", "space_group": "P2_1/m", "property": "Seebeck coefficient against doping and temperature", "of": {"carriers": "electrons"}, "method": {"name": "Boltzmann equation at a constant relaxation time, on r²SCAN's bands with spin–orbit coupling and without rVV10", "program": "The DFT code and BoltzTraP2 26.3.1", "known_error": "In our tests on six undoped semimetals at 300 K, it had the wrong sign in four, and missed the measured coefficients by 9 to 177 μV/K. In later tests with the DFT code on ScAs and WSi₂, whose bands overlap by over 1 eV, it had the right signs, and missed their small coefficients by up to 7 μV/K. In our tests on 18 doped crystals with gaps under 1 eV in r²SCAN, it missed 76 measured coefficients by 24 μV/K in the median, and nine in ten by under 100. Our checks add no k-points between the lines that a note describes, so a value can occasionally be off by several times what they show, above all where many bands cross near an edge, as in a supercell."}, "notes": ["Each mass is that of one parabolic band with as many electrons and the same conductivity or Seebeck coefficient. Those are of the electrons alone, and count the undoped crystal's own among them.", "While one sign of carrier conducts, the coefficient depends on how the relaxation time changes with energy, and not on its length. The second set of values has scattering in proportion to the density of states, which in doped crystals missed measurements by more, nearly always falling short, and sometimes had the wrong sign. Among undoped semimetals it had the measured sign in CoSi, NbP, NbAs, TaAs and ScAs, but on r²SCAN's bands not in Fe₂VAl.", "Doping only moves the Fermi level in the static crystal's bands, which is crude at 10²¹ per cm³. Phonon drag and polarons are left out, and whether the crystal can be so doped or so heated isn't calculated."], "caution": "Some of these results are doubtful; see the notes after them.", "values": {"net_doping_per_cm3": [1e+18, 1e+19, 1e+20, 1e+21], "seebeck_coefficient_microvolt_per_K": {"300 K": [6, -3, -68, -28], "600 K": [19, 17, -4, -46], "900 K": [26, 25, 17, -28]}, "seebeck_coefficient_with_scattering_by_density_of_states_microvolt_per_K": {"300 K": [15, 11, -21, 22], "600 K": [19, 18, 13, 16], "900 K": [27, 27, 26, 27]}, "seebeck_coefficient_by_axis_microvolt_per_K": {"best conducting": {"300 K": [0, -9, -71, -27], "600 K": [15, 12, -8, -46], "900 K": [22, 21, 13, -29]}, "second": {"300 K": [null, null, -62, -35], "600 K": [50, 46, 12, -52], "900 K": [64, 63, 51, -28]}, "third": {"300 K": [null, null, 33, -40], "600 K": [86, 87, 85, -32], "900 K": [79, 79, 77, 15]}}, "conductivity_over_relaxation_time_1e18_per_ohm_m_s": {"300 K": [11, 11, 14, 38], "600 K": [22, 22, 22, 34], "900 K": [29, 29, 28, 32]}, "conductivity_over_relaxation_time_by_axis_1e18_per_ohm_m_s": {"best conducting": {"300 K": [32, 32, 39, 110], "600 K": [60, 60, 60, 95], "900 K": [79, 79, 78, 89]}, "second": {"300 K": [1.4, 1.3, 1.4, 5.4], "600 K": [2.8, 2.7, 2.7, 4.4], "900 K": [4.0, 4.0, 3.9, 4.2]}, "third": {"300 K": [1.2, 1.2, 1.1, 2.0], "600 K": [2.5, 2.4, 2.2, 2.0], "900 K": [3.2, 3.2, 3.1, 2.4]}}, "undoped_seebeck_coefficient_microvolt_per_K": {"300 K": 7, "600 K": 19, "900 K": 26}, "undoped_seebeck_coefficient_with_scattering_by_density_of_states_microvolt_per_K": {"300 K": 15, "600 K": 19, "900 K": 27}, "undoped_seebeck_coefficient_by_axis_microvolt_per_K": {"best conducting": {"300 K": 1, "600 K": 15, "900 K": 22}, "second": {"300 K": null, "600 K": 50, "900 K": 64}, "third": {"300 K": null, "600 K": 86, "900 K": 79}}, "undoped_conductivity_over_relaxation_time_1e18_per_ohm_m_s": {"300 K": 11, "600 K": 22, "900 K": 29}, "undoped_conductivity_over_relaxation_time_by_axis_1e18_per_ohm_m_s": {"best conducting": {"300 K": 32, "600 K": 60, "900 K": 79}, "second": {"300 K": 1.4, "600 K": 2.8, "900 K": 4.0}, "third": {"300 K": 1.2, "600 K": 2.5, "900 K": 3.2}}, "undoped_carriers_of_each_sign_per_cm3": {"300 K": 5.5e+19, "600 K": 1.7e+20, "900 K": 3.4e+20}, "fermi_level_above_the_conduction_band_bottom_eV": {"300 K": [0.0, 0.0, 0.02, 0.15], "600 K": [-0.01, 0.0, 0.01, 0.13], "900 K": [-0.01, -0.01, 0.0, 0.11]}, "conductivity_mass_in_electron_masses": {"300 K": [0.29, 0.29, 0.31, 0.75], "600 K": [0.5, 0.51, 0.53, 0.88], "900 K": [0.8, 0.81, 0.83, 1.1]}, "seebeck_mass_in_electron_masses": {"300 K": [1.6, 1.6, 1.5, 0.95], "600 K": [1.3, 1.3, 1.3, 1.1], "900 K": [1.2, 1.2, 1.2, 1.0]}, "highest_power_factor_over_relaxation_time_1e10_W_per_m_K2_s": {"300 K": 11, "600 K": 7.8, "900 K": 2.5}, "doping_at_that_power_factor_per_cm3": {"300 K": 2e+20, "600 K": 8e+20, "900 K": 1e+21}, "seebeck_coefficient_at_that_power_factor_microvolt_per_K": {"300 K": -77, "600 K": -50, "900 K": -28}, "overlap_of_these_bands_eV": 0.01}, "structure": {"cell": {"a": 9.445, "b": 4.363, "c": 12.378, "beta": 93.4}, "sites": [["La", "2e", 0.0977, 0.25, 0.396], ["La", "2e", 0.1185, 0.25, 0.8334], ["La", "2e", 0.6792, 0.25, 0.3762], ["Ru", "2e", 0.1164, 0.25, 0.6336], ["I", "2e", 0.1376, 0.25, 0.12], ["I", "2e", 0.6091, 0.25, 0.6385], ["I", "2e", 0.6257, 0.25, 0.114]], "relaxed_in": "r²SCAN+rVV10", "starting_structure": "a measured one from the Crystallography Open Database"}, "ground_state": {"method": "r²SCAN+rVV10", "program": "dft", "energy_above_hull_meV_per_atom": 0, "magnetic_order": "none"}, "notes_on_the_results": {"notes": ["The undoped crystal's own electrons and holes change the coefficient by 10 μV/K or more up to 10²⁰ per cm³ at 300 K, up to 10²¹ at 600 K and up to 10²¹ at 900 K, and the second set's often at heavier doping and lower temperature too. Those values, of which some even have their sign reversed, hang on the overlap, and on giving electrons and holes the same relaxation time. r²SCAN can close a real gap.", "The bands have an overlap of 0.01 eV, against a gap or overlap of under 0.05 eV without spin–orbit coupling. A narrow gap or an overlap can change much with the method, and these results with it. r²SCAN puts empty f bands too low and filled ones too high, so these results would be unreliable if the narrow f bands of La lay near a band edge, which this calculation doesn't tell.", "The sums count the calculated bands' states within 1.2 eV of the band edges, with BoltzTraP2's limit on the Fermi function's argument (fd._FD_XMAX) set to 60. For the second set, our script finds the mean squared velocity at each energy in bins of 0.005 meV, on up to eight randomly shifted k-meshes.", "BoltzTraP2 interpolated the bands from 1,661 k-points that symmetry leaves distinct, and misses further points near the edges by about 2 meV. The crystal's lattice planes lie up to 12.4 Å apart, so each k-point near a band edge was put on a line of 16 across the zone, at right angles to those planes. As a check, the sums were repeated with lines of half as many, and with a Fourier series that is smoother from one line to the next, and on a coarser mesh of the interpolated bands, each time with other random shifts. That changes the given tables of Seebeck coefficients and conductivities by 5% or less, with a coefficient's size taken as at least 86 μV/K and at most 500. Any that it changes by over 5%, or doesn't give, is null, as is an axis's coefficient wherever its conductivity is. So is any mass or power factor that rests on one, or itself changes by over 10%, or whose best doping isn't settled.", "If the real crystal has a gap, even HSE06 may leave it too narrow or closed, since the structure was relaxed without one, which can move the bonds that set it.", "The undoped values hang on the overlap, and the coefficient above all on the assumption that electrons and holes have the same relaxation time.", "The values without an axis are for grains of all orientations side by side. In so low a symmetry the axes are the conductivity's principal ones, which are found anew at each doping and temperature. It can conduct under 5% as well along the second and along the third as it does at best, so the coefficient there is of little use, and a few carriers of the other sign can set it.", "The highest power factor is sought among the dopings of 10¹⁷ to 10²¹ per cm³ that give the coefficient the carriers' own sign, and leave the Fermi level within 0.5 eV of the overlap. At 900 K it is still rising at one of those limits. At 300, 600 and 900 K its coefficient is under 100 μV/K in size, so the carriers' own conduction of heat would leave a poor thermoelectric.", "The remaining notes are on the crystal's structure and ground state.", "Learned potentials relaxed some other structures of this formula and put them higher, and DFT didn't calculate them, so one may still be lower.", "The ground state's bands, in r²SCAN+rVV10, touch or overlap only slightly, and that functional can close a real gap."]}, "run_times": {"this_property": ["r²SCAN single point (14 atoms, 24 k-points): 31 s on 4 vCPUs (Intel Xeon).", "r²SCAN single point (14 atoms, 168 k-points): 24 s on 16 vCPUs (Intel Xeon).", "r²SCAN single point with band energies, 3 runs (14 atoms, 100 k-points): from 36 s (bands at 53 k-points) to 65 s (bands at 140 k-points) on 16 vCPUs (Intel Xeon), summing to 2.7 min.", "r²SCAN+SOC single point with band energies, 6 runs (14 atoms, 120 k-points): from 2.5 min (bands at 25 k-points) to 5.8 min (bands at 133 k-points) on 16 vCPUs (Intel Xeon), summing to 27 min.", "r²SCAN+SOC single point with band energies, 6 runs (14 atoms, 120 k-points): from 4.3 min (bands at 166 k-points) to 12 min (bands at 167 k-points) on 16 vCPUs (Intel Xeon), summing to 55 min.", "BoltzTraP2, band interpolation and Boltzmann transport, 4 runs (14 atoms, 10 bands): from 35 s (1,065 irreducible k-points) to 55 s (1,661 irreducible k-points) on 4 vCPUs (AMD EPYC), summing to 3.0 min.", "Together these used 23 vCPU-hours."]}}